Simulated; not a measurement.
{"formula": "SrMgSi2O6", "space_group": "C2/c", "property": "effective masses", "method": {"name": "r²SCAN without spin–orbit coupling or phonons, as the bare bands' conductivity masses, averaged over each edge's carriers at 300 K", "program": "The DFT code and BoltzTraP2 26.3.1", "known_error": "We have no test on bands as narrow as its holes', whose masses depend strongly on the functional, and whose real carriers often hop as small polarons, while in our tests the electrons' masses of 12 semiconductors were 8% off HSE06's."}, "notes": ["A carrier's mass is the harmonic mean over directions.", "The distance to the next band is the least at one k-point, among the states within 0.1 eV of the edge.", "Coordinates of k are in the reciprocal axes of the conventional cell.", "The remaining notes are on the crystal's structure and ground state.", "The gap in r²SCAN is typically 20 to 30% too narrow, by our tests."], "caution": "The crystal's structure or ground state is in some doubt; see the notes after the results.", "values": {"electron_mass_mₑ": 0.49, "electron_masses_by_direction_mₑ": {"at 4° from c": 0.47, "along b": 0.49, "at 4° from the normal to the bc plane": 0.51}, "electron_density_of_states_mass_mₑ": 0.48, "effective_density_of_conduction_states_at_300_K_per_cm3": 8.4e+18, "conduction_bottom_at": "Γ", "distance_to_the_next_conduction_band_eV": 2.21, "hole_mass_mₑ": 5.3, "hole_masses_by_direction_mₑ": {"at 20° from the normal to the ab plane": 3.2, "along b": 7.8, "at 20° from a": 8.5}, "hole_density_of_states_mass_mₑ": 12, "effective_density_of_valence_states_at_300_K_per_cm3": 9.8e+20, "valence_top_at": "zone-boundary point k = (0, 1, 0)", "distance_to_the_next_valence_band_eV": 0.0}, "structure": {"cell": {"a": 10.059, "b": 10.295, "c": 5.567, "beta": 110.41}, "sites": [["Sr", "4e", 0, 0.1116, 0.25], ["Mg", "4e", 0, 0.7605, 0.25], ["Si", "8f", 0.1983, 0.4199, 0.1828], ["O", "8f", 0.1058, 0.2908, 0.0946], ["O", "8f", 0.1308, 0.1021, 0.7092], ["O", "8f", 0.1625, 0.4868, 0.4246]], "relaxed_in": "r²SCAN", "starting_structure": "a calculated one from the Alexandria database"}, "ground_state": {"method": "r²SCAN", "program": "dft", "energy_above_hull_meV_per_atom": 114, "magnetic_order": "none"}, "notes_on_the_results": {"notes": ["The remaining notes are on the crystal's structure and ground state.", "The crystal lies 114 meV per atom above another structure of this formula, one from our own calculations in space group C2/c too but with its atoms arranged differently."]}, "run_times": {"this_property": ["r²SCAN single point with band energies, 5 runs (20 atoms, 36 k-points): from 9 s (bands at 64 k-points) to 18 s (bands at 320 k-points) on 16 vCPUs (AMD EPYC), summing to 69 s.", "BoltzTraP2, band interpolation and Boltzmann transport (20 atoms, 8 bands, 587 irreducible k-points): 8 s on 4 vCPUs (AMD EPYC).", "Together these used 19 vCPU-minutes."]}}